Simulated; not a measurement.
{"formula": "NaHg2O2I", "space_group": "P6_222", "property": "effective masses", "method": {"name": "r²SCAN without spin–orbit coupling or phonons, as the bare bands' conductivity masses, averaged over each edge's carriers at 300 K", "program": "The DFT code and BoltzTraP2 26.3.1", "known_error": "In our tests against HSE06 with spin–orbit coupling, r²SCAN's mean masses were 8% off for the electrons of 12 semiconductors and 13% off for the holes of nine, which were mostly too light."}, "notes": ["A carrier's mass is the harmonic mean over directions.", "The distance to the next band is the least at one k-point, among the states within 0.1 eV of the edge.", "Spin–orbit coupling on its heavy atoms can change the masses markedly.", "The remaining notes are on the crystal's structure and ground state.", "The gap in r²SCAN is typically 20 to 30% too narrow, by our tests.", "With spin–orbit coupling a gap in r²SCAN is usually too narrow, so it needn't be nearer the real one than the gap without."], "structure": {"cell": {"a": 6.692, "c": 10.117}, "sites": [["Na", "3a", 0, 0, 0], ["Hg", "6f", 0.5, 0, 0.167], ["O", "6j", 0.1497, 0.2994, 0.5], ["I", "3d", 0.5, 0, 0.5]], "relaxed_in": "r²SCAN", "starting_structure": "a measured one from the Crystallography Open Database"}, "values": {"electron_mass_mₑ": 0.45, "electron_masses_by_direction_mₑ": {"in the ab plane": 0.35, "along c": 0.95}, "electron_density_of_states_mass_mₑ": 0.49, "effective_density_of_conduction_states_at_300_K_per_cm3": 8.5e+18, "conduction_bottom_at": "Γ", "distance_to_the_next_conduction_band_eV": 0.65, "hole_mass_mₑ": 1.3, "hole_masses_by_direction_mₑ": {"in the ab plane": 0.89, "along c": 29}, "hole_density_of_states_mass_mₑ": 6.0, "effective_density_of_valence_states_at_300_K_per_cm3": 3.7e+20, "valence_top_at": "M", "distance_to_the_next_valence_band_eV": 0.05}, "ground_state": {"method": "r²SCAN", "program": "dft", "energy_above_hull_meV_per_atom": 0, "magnetic_order": "none"}, "run_times": {"this_property": ["r²SCAN single point with band energies, 2 runs (18 atoms, 48 k-points): 20 s (bands at 3 k-points) and 39 s (bands at 21 k-points) on 4 vCPUs (AMD EPYC).", "r²SCAN single point with band energies, 4 runs (18 atoms, 48 k-points): from 34 s (bands at 114 k-points) to 59 s (bands at 320 k-points) on 16 vCPUs (AMD EPYC), summing to 3.2 min.", "BoltzTraP2, band interpolation and Boltzmann transport (18 atoms, 7 bands, 335 irreducible k-points): 9 s on 4 vCPUs (Intel Xeon).", "Together these used 56 vCPU-minutes."]}}